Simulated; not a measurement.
{"formula": "HfPtGe", "space_group": "Pnma", "property": "band gap", "method": {"name": "HSE06, without phonons or spin–orbit coupling, but for the values that name the coupling", "program": "dft", "known_error": "In our tests HSE06 closed several narrow gaps, of up to 0.3 eV, and an optical one of 0.75 eV. A zero can also be false where the real crystal has a lower symmetry."}, "notes": ["The remaining notes are on the crystal's structure and ground state.", "A real form can lie above another if it is made at high pressure or temperature. DFT can also misrank two forms, as r²SCAN puts rutile above anatase, and hcp Co above bcc."], "values": {"band_gap_eV": 0.0, "band_gap_with_spin_orbit_eV": 0.0}, "structure": {"cell": {"a": 6.632, "b": 3.964, "c": 7.665}, "sites": [["Hf", "4c", 0.0288, 0.25, 0.183], ["Pt", "4c", 0.1438, 0.25, 0.5651], ["Ge", "4c", 0.2507, 0.25, 0.8789]], "relaxed_in": "r²SCAN", "starting_structure": "a calculated one from the Materials Project"}, "ground_state": {"method": "r²SCAN", "program": "dft", "energy_above_hull_meV_per_atom": 108, "band_gap_eV": 0.0, "band_gap_with_spin_orbit_eV": 0.0, "magnetic_order": "none"}, "notes_on_the_results": {"notes": ["The valence and conduction bands overlap, by at least 0.34 eV.", "When HSE06 is made self-consistent with spin–orbit coupling, any gap is still under 0.05 eV.", "The remaining notes are on the crystal's structure and ground state.", "The crystal lies 108 meV per atom above another structure of this formula, one built by analogy with a form of TiPtGe, in space group F-43m."]}, "run_times": {"this_property": ["HSE06 single point with band energies (12 atoms, 72 k-points, bands at 8 k-points): 32 s on 16 vCPUs (AMD EPYC).", "HSE06+SOC single point with band energies (12 atoms, 72 k-points, bands at 2 k-points): 5.3 min on 32 vCPUs (AMD EPYC).", "Together these used 3.0 vCPU-hours."]}}